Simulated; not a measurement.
{"formula": "Y2Ag4Zn3", "space_group": "Fmmm", "property": "plasma frequency and Fermi velocity", "method": {"name": "r²SCAN", "program": "The DFT code and BoltzTraP2 26.3.1", "known_error": "In our tests on 28 metals, its plasma frequencies missed the measured ones by 13% in the median and were mostly too high, most of all in the magnets Fe and FeSn, at 1.7 and 2.6 times the measured."}, "notes": ["BoltzTraP2 interpolated the bands from 13131 irreducible k-points. The sums over the Fermi surface are at 300 K, without spin–orbit coupling. The plasma frequency is Drude's, unscreened. All electrons are taken to have one mean free path λ, which isn't calculated. Correlations that make electrons heavier are left out."], "values": {"plasma_frequency_eV": 4.85, "rms_fermi_velocity_1e5_m_per_s": 5.89, "resistivity_times_mean_free_path_1e-16_ohm_m2": 13.3, "lowest_plasma_frequency_eV": 4.56, "highest_plasma_frequency_eV": 5.24, "resistivity_times_mean_free_path_along_best_axis_1e-16_ohm_m2": 11.6, "resistivity_times_mean_free_path_along_worst_axis_1e-16_ohm_m2": 16.0}, "structure": {"cell": {"a": 5.214, "b": 9.2, "c": 13.926}, "sites": [["Y", "8i", 0, 0, 0.3697], ["Ag", "16m", 0, 0.1616, 0.1712], ["Zn", "4a", 0, 0, 0], ["Zn", "8e", 0.25, 0.25, 0]], "relaxed_in": "r²SCAN", "starting_structure": "a calculated one from the Alexandria database"}, "ground_state": {"method": "r²SCAN", "program": "dft", "energy_above_hull_meV_per_atom": 0, "magnetic_order": "none"}, "notes_on_the_results": {"notes": ["The plasma frequency is 5.24 eV along b, 4.72 along a and 4.56 along c, with a root mean square of 4.85. On their own k-mesh, these sums have 0.48 states per eV and atom at the Fermi level.", "The resistivity times λ is 11.6 × 10⁻¹⁶ Ω m² along b, 13.1 along a and 16.0 along c, with a harmonic mean of 13.3."]}, "run_times": {"this_property": ["r²SCAN single point with band energies (9 atoms, 320 k-points, bands at 90 k-points): 45 s on 4 vCPUs (AMD EPYC).", "r²SCAN single point with band energies, 23 runs (9 atoms, 320 k-points): from 13 s (bands at 320 k-points) to 43 s (bands at 1,313 k-points) on 16 vCPUs (AMD EPYC), summing to 9.4 min.", "BoltzTraP2, band interpolation and Boltzmann transport, 4 runs (9 atoms): from 6 s (5 bands, 90 irreducible k-points) to 17 s (6 bands, 1,632 irreducible k-points) on 4 vCPUs, summing to 44 s.", "BoltzTraP2, band interpolation and Boltzmann transport, 2 runs (9 atoms, 6 bands): 59 s (4,163 irreducible k-points) and 14 min (13,131 irreducible k-points) on 32 vCPUs (Intel Xeon).", "Together these used 10 vCPU-hours."]}}